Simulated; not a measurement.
{"kind": "the pinning of a ferroelectric domain wall by a point defect", "material": "HfO₂", "phase": "the polar orthorhombic phase (Pca2₁), with its long axis a, its polar and spacer layers of oxygen stacked along b, and its polar axis c. Its non-polar parent is taken as the cubic fluorite", "condition": "on its own relaxed lattice", "wall": "180° wall on (010), with the tetragonal pattern reversed and the polar layers in register, which is locally Pbca", "domains": "B is A under the operation (a,b,−c) about a cation's site of the cubic fluorite. The tetragonal pattern is the oxygen columns' alternating shift along a.", "route": "As the wall moves, each oxygen stays within its own tetrahedron of cations. A layer at the wall can shear into the monoclinic phase, which may be lower, and isn't counted as a form of this wall.", "defect": "N in place of O, with a charge of −1", "site": "at (0.25, 0.25, 0.25) of the non-polar parent's cell. The oxygen's site has 4 cation neighbours in A and 4 in B", "method": "Plane-wave PAW DFT at 0 K, with no applied field and no zero-point energy, in our DFT code, whose builds are named with the runs below. The main method is r²SCAN+rVV10, on whose forces the structures were relaxed. The periodic cell has 168 sites and two walls, and is 35 Å long. Its vectors are held at the clean cell's, midway through a step. The defect repeats every 7.3 Å along the wall, one to 53 Å², and every energy is for that area. A uniform background balances its charge, with no correction. Its images make a charged sheet, whose field can attract a wall that is more polarisable than a domain. One wall was put at 4 places, 5.0 Å apart. At each, the defect began on its own site, wherever the switching had carried that, and its diffusion wasn't searched. Deep in a domain the defect lies 10.0 Å or more from either wall. Each time DFT relaxed it, the learned potential PET-MAD then relaxed 11 shaken copies, and DFT tried the lowest other forms that it found, and those from the wall's other places, if any. PET-MAD also relaxed up to 12 starts each time with one nearby oxygen moved by about 1 Å. DFT tried up to three low forms from those, and any like forms from the other places, short of a hop, which lowered none of the structures. A wall's stated distance leaves out any slide or lean of under a fifth of a step. At its lowest place, the host's moves and any empty site count from a clean cell whose wall lies only about there, which can shift them by 0.1 Å or more. A climbing elastic band joins each place to the next. It began on the clean wall's path, and on another too where PET-MAD found a lower one from other orders of the moving rows. The values in r²SCAN, PBEsol, LDA and HSE06 are single points on the main method's structures, stretched to each one's own lattice, which tend to agree better than separate relaxations would. Our DFT code's energies are on a shifted 2×2×1 k-mesh, at a cutoff of 540 eV (510 in HSE06). Its search for lower electronic states was on for each of those points, which were closed shells, without spin.", "numerical_checks": "For 55 cases in AlN, GaN and ZnO, a cell of 1.5 or 2 times the area, with longer columns, changed 54 bindings by 0.012 eV on average (7% of their mean size, and 0.15 eV at most, though some under 0.04 eV rose by half or more), and one by 0.22 eV, or 46% (GaN's N vacancy with a charge of +3, which took another form in the wider cell). But the barrier through the defect, less the clean wall's, fell in 46 of the 47 that have one, on average by about 100% of its mean size, and in nine enough to change its sign. For three defects in PbTiO₃, at 2.25 times the area, those two changes were 27% and 87%. For six at HfO₂'s Pbca wall, at twice the area, they were 7% and 104%, and for a charged vacancy the second changed sign. At another of HfO₂'s (010) walls three bindings fell by 8 to 38%, most for a charged vacancy that had held the wall partway through a step. So barriers, and such bindings, hold only for the cell that is named. Other walls of fluorites, and the niobates, hadn't been compared so. In 16 cases VASP's bindings on the same structures differed by 4% on average. Three times as many shaken copies changed none of 15 defects in AlN, HfO₂ and PbTiO₃ by over 1 meV, but shakes can miss a lower form altogether. Only fluorites can have had such starts, and the method says if they did. ", "series": ["The 180° wall on (010), with the tetragonal pattern reversed and the polar layers in register, which is locally Pbca, moving so that each oxygen stays within its own tetrahedron of cations, in HfO₂, on its own relaxed lattice, with a defect at (0.25, 0.25, 0.25) of the non-polar parent's cell, in a supercell of 168 sites, changing the defect", "The 180° wall on (010), with the tetragonal pattern reversed and the polar layers in register, which is locally Pbca, moving so that each oxygen stays within its own tetrahedron of cations, with N in place of O, with a charge of −1, at (0.25, 0.25, 0.25) of the non-polar parent's cell, in a supercell of 168 sites, changing the crystal"], "lab_check": "No measured wall energy, barrier or binding energy was found for HfO₂ or ZrO₂, so these values are unchecked. Of the first twelve 180° walls calculated in Hf₀.₅Zr₀.₅O₂, the main method's lowest is the one that is locally Pbca, which is the one that has been imaged (PMC8814215). That is a weak test, since earlier calculations agree. A preprint's line scans find more La at two of HfO₂'s walls than in the domains (arXiv:2603.15041), and our mark, set beforehand, was that La paired with a vacancy binds by over 0.05 eV at more than half of the walls. It does so at four of the six that were calculated, one of them by only 0.07 eV, and the other two give no binding, since the vacancy hops. That too is weak, as it tests only a sign, and our rule for telling a hop was settled after those runs.", "frame": "The wall lies in the xy plane, with the domain A above it and B below, and a step moves it upwards, so that B grows. From the non-polar parent, A's cations are shifted against its anions towards +x, and B's towards −x, and at a 90° wall both towards +z as well. A row is a line of atoms along x.", "meanings": "The binding energy is how far the lowest of the wall's places lies below the defect deep in the domain that it prefers. It's about zero or negative for a defect that repels the wall. It's counted from the named site, and another may be far lower even in a domain. The highest climb is the largest rise from any place to a later one as the wall passes, where steps beyond those calculated are taken to have the clean barrier.", "binding_energy_eV": {"r²SCAN+rVV10": 0.009, "r²SCAN": 0.01, "PBEsol": 0.009, "LDA": 0.007, "HSE06": 0.016}, "energy_deep_in_B_less_that_deep_in_A_eV": {"r²SCAN+rVV10": 0.0, "r²SCAN": 0.0, "PBEsol": 0.0, "LDA": 0.0, "HSE06": 0.0}, "clean_wall's_barrier_eV": {"r²SCAN+rVV10": 2.124, "r²SCAN": 2.063, "PBEsol": 1.937, "LDA": 1.975, "HSE06": 1.934}, "barrier_of_the_step_through_the_defect_upwards_and_downwards_eV": {"r²SCAN+rVV10": [2.297, 2.307], "r²SCAN": [2.222, 2.224], "PBEsol": [2.1, 2.107], "LDA": [2.161, 2.175], "HSE06": [2.094, 2.089]}, "highest_climb_to_pass_the_defect_upwards_and_downwards_eV": {"r²SCAN+rVV10": [2.302, 2.307], "r²SCAN": [2.222, 2.224], "PBEsol": [2.103, 2.107], "LDA": [2.17, 2.175], "HSE06": [2.094, 2.089]}, "agreement": "Every method puts the defect's binding energy to the wall within 0.02 of zero. The methods agree on the sign of the barrier of the step through the defect, as the mean of its two directions, less the clean wall's, and span 19% of the largest value. The methods agree on the sign of the highest climb to pass the defect, in the harder direction, less the clean wall's barrier, and span 20% of the largest value.", "as_the_wall_passes": {"states": ["defect deep in A", "wall 5.0 Å below the defect", "top of band 1", "wall 0.0 Å above the defect", "top of band 2", "wall 5.0 Å above the defect", "top of band 3", "wall 10.0 Å above the defect", "defect deep in B"], "energies_eV": {"r²SCAN+rVV10": [0.0, -0.004, 2.144, 0.001, 2.298, -0.009, 2.205, 0.0, 0.0], "r²SCAN": [0.0, -0.006, 2.066, -0.009, 2.213, -0.01, 2.126, 0.0, 0.0], "PBEsol": [0.0, -0.005, 1.947, -0.001, 2.098, -0.009, 2.007, 0.0, 0.0], "LDA": [0.0, -0.002, 2.005, 0.007, 2.168, -0.007, 2.076, 0.001, 0.0], "HSE06": [0.0, -0.007, 1.942, -0.017, 2.077, -0.011, 2.011, 0.0, 0.0]}}, "in_r²SCAN+rVV10": {"clean_wall_energy_mJ_per_m2": -39, "single_domain": {"lattice_Å": {"a": 5.231, "b": 5.018, "c": 5.043}, "change_of_polarisation_as_the_wall_passes_by_Berry_phases_µC_per_cm2": 108.0}, "deep_in_A": {"N in place of O": {"distances_to_the_nearest_counter_ions_Å": [2.08, 2.1, 2.15, 2.15], "Bader_charge": -1.73}, "furthest_move_of_a_host_atom": "O, by 0.07 Å"}, "deep_in_B": {"N in place of O": {"distances_to_the_nearest_counter_ions_Å": [2.08, 2.1, 2.15, 2.15], "Bader_charge": -1.73}, "furthest_move_of_a_host_atom": "O, by 0.07 Å"}, "at_the_lowest_of_the_wall's_places": {"N in place of O": {"distances_to_the_nearest_counter_ions_Å": [2.08, 2.1, 2.15, 2.15], "Bader_charge": -1.73}, "furthest_move_of_a_host_atom": "Hf, by 0.07 Å"}}, "from_the_last_filled_level_to_the_first_empty_one_on_the_k-mesh_deep_in_A_deep_in_B_and_at_the_lowest_place_eV": {"about": "The charged sheet bends the bands across this cell, which can narrow these by 1 eV or more, and in a squat cell its images can widen them. So they're neither the crystal's gap nor a lone defect's level.", "r²SCAN+rVV10": [4.02, 4.02, 4.02], "HSE06": [4.98, 4.98, 4.98], "with_the_walls_and_no_defect": {"r²SCAN+rVV10": 5.1, "HSE06": 6.25}}, "structure_in_r²SCAN+rVV10": {"about": "The atoms within 3.9 Å of the defect at the lowest of the wall's places, in Å from it.", "atoms": ["N 0.000 0.000 0.000", "Hf -1.240 1.405 0.907", "Hf 1.238 1.056 -1.331", "Hf -1.238 -1.153 -1.320", "Hf 1.238 -1.502 0.911", "O 2.559 -0.118 -0.002", "O 0.570 -0.672 -2.411", "O -2.569 -0.106 -0.005", "O -0.008 -2.645 -0.458", "O 0.001 2.661 -0.419", "O 0.617 1.948 1.936", "O 0.638 -0.701 2.723", "O -1.973 0.558 -2.378", "O -1.908 0.603 2.685", "O -1.910 -2.014 1.911", "O 2.513 2.498 -0.405", "O -2.529 2.503 -0.449", "O 0.567 1.938 -3.084", "O 2.514 -2.728 -0.449", "O -2.530 -2.733 -0.405", "O 0.594 -3.290 1.907"]}, "run_times": ["r²SCAN+rVV10 relaxation of the unit cell in our DFT code, with starts or steps proposed by the learned potential PET-MAD, and its Berry phases (12 atoms): 73 s on 8 vCPUs (AMD EPYC).", "r²SCAN+rVV10 relaxations and elastic bands of a clean wall in our DFT code, with starts or steps proposed by the learned potential PET-MAD and a rough term for long-range fields (84 atoms): 2,185 s on 16 vCPUs (AMD EPYC).", "r²SCAN+rVV10 single points in our DFT code, with a search for lower electronic states, 3 runs (84 to 168 atoms): 265 to 1,596 s each on 16 vCPUs (AMD EPYC).", "r²SCAN+rVV10 relaxations and elastic bands of the clean wall in the defect's cell, in our DFT code, with starts or steps proposed by the learned potential PET-MAD (168 atoms): 2,914 s on 16 vCPUs (AMD EPYC).", "r²SCAN+rVV10 relaxations of the defect with the wall at one place, in our DFT code, with starts or steps proposed by the learned potential PET-MAD, 6 runs (168 atoms): 191 to 360 s each on 16 vCPUs (AMD EPYC, AMD EPYC 9755, AMD EPYC 9R45, Intel Xeon).", "r²SCAN+rVV10 relaxations in our DFT code, where the defect's forms at the wall's places differed, from each other's: 18 s on 16 vCPUs (Intel Xeon).", "a search by the learned potential PET-MAD for forms of the defect with one anion moved far, and r²SCAN+rVV10 relaxations in our DFT code of any low ones, 6 runs: 87 to 152 s each on 16 vCPUs (AMD EPYC, AMD EPYC 9755, AMD EPYC 9R45, Intel Xeon).", "r²SCAN+rVV10 elastic bands of one step of the wall, in our DFT code, with starts or steps proposed by the learned potential PET-MAD, 3 runs (168 atoms): 1,397 to 3,387 s each on 16 vCPUs (AMD EPYC, AMD EPYC 9R45, Intel Xeon).", "r²SCAN relaxation of the unit cell in our DFT code, with starts or steps proposed by the learned potential PET-MAD, and its Berry phases (12 atoms): 61 s on 8 vCPUs (AMD EPYC).", "r²SCAN single points in our DFT code, with a search for lower electronic states, 2 runs (168 atoms): 803 to 1,685 s each on 16 vCPUs (AMD EPYC, Intel Xeon).", "PBEsol relaxation of the unit cell in our DFT code, with starts or steps proposed by the learned potential PET-MAD, and its Berry phases (12 atoms): 63 s on 8 vCPUs (AMD EPYC).", "PBEsol single points in our DFT code, with a search for lower electronic states, 2 runs (168 atoms): 190 to 382 s each on 16 vCPUs (AMD EPYC, Intel Xeon).", "LDA relaxation of the unit cell in our DFT code, with starts or steps proposed by the learned potential PET-MAD, and its Berry phases (12 atoms): 55 s on 8 vCPUs (AMD EPYC).", "LDA single points in our DFT code, with a search for lower electronic states, 2 runs (168 atoms): 209 to 442 s each on 16 vCPUs (AMD EPYC).", "HSE06 relaxation of the unit cell in our DFT code, with starts or steps proposed by the learned potential PET-MAD (12 atoms): 63 s on 8 vCPUs (AMD EPYC).", "HSE06 single points in our DFT code, with a search for lower electronic states (168 atoms): 111 s on one H100.", "HSE06 single points in our DFT code, with a search for lower electronic states (168 atoms): 27,009 s on 16 vCPUs (Intel Xeon)."]}